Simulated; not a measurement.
{"formula": "Y2RhPt3In2", "space_group": "P3m1", "property": "relaxed structure and formation energy", "method": {"name": "r²SCAN", "program": "our DFT code", "known_error": "On alloys and other crystals with few anions or none in our tests, it missed measured formation enthalpies by 0.05 eV per atom and volumes by 1.5% on average."}, "notes": ["A learned potential took the relaxation's first steps, and DFT finished it. No distortion of lower symmetry was looked for, except any that an order of spins or orbitals brings, so the crystal may be unstable against one.", "The values with spin–orbit coupling rest on a further run, with no atom moved. All the others leave it out. In our tests on six compounds, our DFT code and VASP differed by 0.01 eV per atom on average in the coupling's effect on the formation energy.", "The hull is built from a list of measured and predicted phases of these elements, in the same method. Most of those were relaxed by a learned potential and then loosely by DFT, which in a few left the potential's cell as it was.", "In our tests the cohesive energies of 22 transition metals missed by 0.4 eV per atom on average, and a compound carries its elements' errors in proportion.", "The states at the Fermi level are averaged over about 0.1 eV.", "A label such as Y1 counts that element's sites, in the structure's order.", "Our list of phases has no other structure of this formula, so none was compared."], "structure": {"cell": {"a": 4.523, "c": 9.022}, "sites": [["Y", "1a", 0, 0, 0], ["Y", "1b", "1/3", "2/3", 0.4943], ["Rh", "1a", 0, 0, 0.3366], ["Pt", "1a", 0, 0, 0.6522], ["Pt", "1b", "1/3", "2/3", 0.157], ["Pt", "1b", "1/3", "2/3", 0.8407], ["In", "1c", "2/3", "1/3", 0.2542], ["In", "1c", "2/3", "1/3", 0.7463]], "relaxed_in": "r²SCAN", "before_relaxation": {"source": "a calculated one from the Open Quantum Materials Database", "space_group": "P3m1", "cell": {"a": 4.57, "c": 9.015}, "sites": [["Y", "1a", 0, 0, 0], ["Y", "1b", "1/3", "2/3", 0.4947], ["Rh", "1a", 0, 0, 0.3369], ["Pt", "1a", 0, 0, 0.6523], ["Pt", "1b", "1/3", "2/3", 0.1565], ["Pt", "1b", "1/3", "2/3", 0.8408], ["In", "1c", "2/3", "1/3", 0.2534], ["In", "1c", "2/3", "1/3", 0.7465]]}}, "values": {"formation_energy_eV_per_atom": -0.984, "energy_above_hull_meV_per_atom": 28, "cohesive_energy_eV_per_atom": 5.42, "band_gap_eV": 0.0, "states_at_fermi_level_per_eV_per_atom": 0.41, "unenhanced_sommerfeld_coefficient_mJ_per_K2_per_mol_of_atoms": 0.97, "density_g_per_cm3": 11.38, "volume_Å3_per_atom": 19.98, "magnetic_order": "none", "formation_energy_with_spin_orbit_eV_per_atom": -0.959, "band_gap_with_spin_orbit_eV": 0.0, "states_at_fermi_level_with_spin_orbit_per_eV_per_atom": 0.4, "dimensions_of_bonding": 3, "is_polar": true, "nearest_neighbours_Å": {"Rh–In": 2.72, "Pt–In": 2.75, "Y–Pt": 2.97, "Y–Rh": 2.97}, "neighbours": {"Y1": "7 Pt (3 at 2.97, 3 at 2.98 and 1 at 3.14 Å), 1 Rh at 3.04 Å and 6 In (3 at 3.47 and 3 at 3.48 Å)", "Y2": "3 Rh at 2.97 Å, 5 Pt (3 at 2.97, 1 at 3.04 and 1 at 3.13 Å) and 6 In (3 at 3.39 and 3 at 3.46 Å)", "Rh": "3 In at 2.72 Å, 4 Pt (1 at 2.85 and 3 at 3.07 Å) and 4 Y (3 at 2.97 and 1 at 3.04 Å)", "Pt1": "3 In at 2.75 Å, 1 Rh at 2.85 Å, 4 Y (3 at 2.97 and 1 at 3.14 Å) and 3 Pt at 3.12 Å", "Pt2": "3 In at 2.75 Å, 1 Pt at 2.85 Å, 4 Y (3 at 2.97 and 1 at 3.04 Å) and 3 Rh at 3.07 Å", "Pt3": "3 In at 2.75 Å, 4 Pt (1 at 2.85 and 3 at 3.12 Å) and 4 Y (3 at 2.98 and 1 at 3.13 Å)", "In1": "3 Rh at 2.72 Å, 3 Pt at 2.75 Å and 6 Y (3 at 3.39 and 3 at 3.48 Å)", "In2": "6 Pt at 2.75 Å and 6 Y (3 at 3.46 and 3 at 3.47 Å)"}, "lowest_mixture_of_other_formulas": [{"formula": "YPt2In", "space_group": "P6_3/mmc", "share_of_atoms": 0.375, "formation_energy_eV_per_atom": -1.073, "structure_is_from": "the Materials Project"}, {"formula": "YRh4In3", "space_group": "P4/mmm", "share_of_atoms": 0.25, "formation_energy_eV_per_atom": -0.684, "structure_is_by_analogy": true}, {"formula": "YPt2", "space_group": "Cmcm", "share_of_atoms": 0.188, "formation_energy_eV_per_atom": -1.216, "structure_is_from": "our own calculations"}, {"formula": "YPtIn", "space_group": "P-62m", "share_of_atoms": 0.188, "formation_energy_eV_per_atom": -1.126, "structure_is_from": "the Materials Project"}], "energy_above_that_mixture_meV_per_atom": 28}, "notes_on_the_results": {"notes": ["The formation energy is relative to hcp Y (ferromagnetic in r²SCAN, unlike the real metal; the moments lower it by about 40 meV per atom), fcc Rh, fcc Pt and tetragonal In.", "The YPt₂ in the mixture lies 45 meV per atom below a measured form, which is in space group Fd-3m (COD 2310882).", "No lower state came from starting with parallel spins."]}, "run_times": {"relaxation_and_ground_state": ["The learned potential PET-MAD, first guess at the structure, which DFT may not use (8 atoms): 9 s on 4 vCPUs (Intel Xeon).", "Our DFT code, r²SCAN single point, 5 runs (8 atoms): from 13 s (243 k-points, light settings) to 84 s (243 k-points, spin-polarised, light settings) on 4 vCPUs, summing to 3.5 min.", "Our DFT code, r²SCAN relaxation (8 atoms, 288 k-points, 5 steps): 43 s on 16 vCPUs (AMD EPYC).", "Our DFT code, r²SCAN single point with band energies (8 atoms, 375 k-points, bands at 208 k-points): 24 s on 16 vCPUs (AMD EPYC).", "Our DFT code, r²SCAN single point with density of states (8 atoms, 196 k-points, 1,568-point k-mesh for the density of states): 19 s on 16 vCPUs (AMD EPYC).", "Our DFT code, r²SCAN+SOC single point with density of states (8 atoms, 196 k-points, 1,568-point k-mesh for the density of states): 2.2 min on 16 vCPUs (AMD EPYC).", "Together these used 74 vCPU-minutes."]}}